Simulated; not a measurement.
{"formula": "Ba2ZnWO6", "space_group": "Fm-3m", "property": "the electronic and static permittivities, Born charges and optical vibrations at Γ", "method": {"name": "the dielectric response, starting from the crystal as relaxed in r²SCAN+D3", "program": "our DFT code", "run_in": "r²SCAN+D3", "as_run": ["Our DFT code calculated the response to a field and the vibrations at Γ by perturbation theory in r²SCAN+D3, for the relaxed crystal."], "by_quantity": ["birefringence: r²SCAN+D3, of the electrons alone, at long wavelengths; in size", "refractive index: r²SCAN+D3, of the electrons alone, at long wavelengths"], "in_general": "Perturbation theory gives the electronic permittivity and, except in most magnets, the Born charges. Where it can't take the ground state's functional, another stands in. Harmonic vibrations give the ions' part. Against measurements, r²SCAN's electronic permittivity was typically 5% off (HSE06's 2%), at worst 31% high or 66% low, and the top frequency 3%. Across 120 crystals, r²SCAN's static permittivity was typically 4% off below 20, and 21% above. Our DFT code gives the electrons' response and force constants. A repeat uses VASP. Our own scripts take slopes where runs give only forces or Berry phases, impose symmetry and sum rules, find the modes, and apply Gonze and Lee's formulas."}, "notes": ["Our DFT code calculated the response to a field and the vibrations at Γ by perturbation theory in r²SCAN+D3, for the relaxed crystal."], "values": {"electronic_permittivity": 4.57, "static_permittivity": 29.6, "refractive_index": 2.139, "birefringence": 0, "lowest_optical_vibration_at_Γ_in_cm⁻¹": 123, "highest_vibration_at_Γ_without_the_longitudinal_shift_in_cm⁻¹": 821, "highest_vibration_at_Γ_with_the_longitudinal_shift_in_cm⁻¹": 821}, "structure": {"cell": {"a": 8.1}, "sites": [["Ba", "8c", 0.25, 0.25, 0.25], ["Zn", "4a", 0, 0, 0], ["W", "4b", 0.5, 0.5, 0.5], ["O", "24e", 0.2623, 0, 0]], "relaxed_in": "r²SCAN+D3", "starting_structure": "a calculated one from the Materials Project"}, "notes_on_the_results": {"notes": ["Electronic permittivity ε∞, with the ions held: 4.57. Well below the gap and above the vibrations, the mean gives a refractive index of 2.139.", "Born charges in e, as means over directions: Ba +2.81, Zn +3.19, W +7.06, O −2.65 (principal values −4.13, −1.91 and −1.91).", "Static permittivity, with the ions free and the cell held: 29.6. Of the 25.1 that the ions add to the mean, 15.1 comes from the vibration at 157 cm⁻¹ (kinetic energy 73% Zn and 23% O), 5.44 from that at 301 cm⁻¹ (54% O and 40% W) and 3.31 from that at 135 cm⁻¹ (56% Ba, 23% W, 11% O and 11% Zn). The polar vibrations' mean frequency, weighted by what each adds and taken over inverse squares, is 171 cm⁻¹.", "Optical vibrations at Γ, without the longitudinal shift, in cm⁻¹: 123 (×3), 133 (×3), 135* (×3), 157* (×3), 260 (×3), 301* (×3), 433 (×3), 542 (×2), 581* (×3), 821. Those marked * are infrared-active. The lowest one's kinetic energy is 100% Ba, and the highest one's 100% O. With the field that a long polar wave brings, the polar vibrations reach 707 cm⁻¹ at most, so the highest frequency is still the 821 of one that isn't polar."]}, "run_times": {"this_calculation": ["Our DFT code, r²SCAN+D3 DFPT Γ-point phonons, permittivity and Born charges with their ground state (10 atoms, 4×4×4 k-mesh, 4×4×4 k-mesh for the field's response in a reduced basis): 2.6 min on 4 vCPUs (AMD EPYC)."]}}